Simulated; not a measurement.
{"formula": "Cu3Cr9Se16", "space_group": "R3m", "property": "electric field gradients and quadrupole couplings", "method": {"name": "r²SCAN", "program": "dft", "known_error": "In our tests on 74 crystals, none a known magnet or with a U, 83 quadrupole couplings lay typically 10% from the measured ones, but small ones can be far off, and in four salts with nearly degenerate d orbitals Fe's Mössbauer splittings were mostly 1.6 to 3 times too large."}, "notes": ["The gradients are those of the magnetic state, whose order, uneven filling of the orbitals or slight distortion can give a site a gradient or an asymmetry that the structure's symmetry forbids. An NQR line leaves out the hyperfine field of that order, which would split it.", "The remaining notes are on the crystal's structure and ground state.", "Without a U, r²SCAN can turn an insulating sulfide or selenide with moments into a metal, as r²SCAN did GaV₄S₈ in our tests, though most such metals had no gap in HSE06 either.", "r²SCAN can give a metal moments that are too large, or that the real one lacks, and can choose the wrong order."], "caution": "Some of these results are doubtful; see the notes after them.", "values": {"sites": null}, "structure": {"cell": {"a": 7.373, "c": 36.157}, "sites": [["Cu", "3a", 0, 0, 0], ["Cu", "3a", 0, 0, 0.1251], ["Cu", "3a", 0, 0, 0.5004], ["Cr", "3a", 0, 0, 0.3145], ["Cr", "3a", 0, 0, 0.6253], ["Cr", "3a", 0, 0, 0.8122], ["Cr", "9b", 0.165, 0.835, 0.3967], ["Cr", "9b", 0.1646, 0.8354, 0.8948], ["Se", "3a", 0, 0, 0.1911], ["Se", "3a", 0, 0, 0.4346], ["Se", "3a", 0, 0, 0.6922], ["Se", "3a", 0, 0, 0.9336], ["Se", "9b", 0.1548, 0.8452, 0.2696], ["Se", "9b", 0.1572, 0.8428, 0.7698], ["Se", "9b", 0.1762, 0.8238, 0.0227], ["Se", "9b", 0.1765, 0.8235, 0.5217]], "relaxed_in": "r²SCAN", "starting_structure": "a guess, made by putting other elements into another crystal's structure, and relaxing or resizing it with learned potentials"}, "ground_state": {"method": "r²SCAN", "program": "dft", "energy_above_hull_meV_per_atom": 8, "magnetic_order": "ferromagnetic"}, "notes_on_the_results": {"notes": ["The gradients are for atoms at rest. Vzz is the tensor's principal value of largest size, in 10²¹ V/m², and η its asymmetry. C_Q is the size of eQVzz/h, for ⁶³Cu, which has spin 3/2 and Q = −220 mb (Stone, IAEA, INDC(NDS)-0833, 2021). A site's number counts its element's sites in the structure's order. None is given as a value, since a gradient at Cu didn't settle.", "At Cu1, Vzz = −0.37 along c (towards a neighbouring Se) and η = 0, so ⁶³Cu has C_Q = 1.96 MHz and its NQR line at 0.981 MHz. A coarser mesh of k-points changes it by 16%.", "The gradient at Cu2 didn't settle, since its Vzz of about −0.07 changes by 0.06 on a coarser mesh of k-points.", "At Cu3, Vzz = +0.062 along c (towards a neighbouring Se) and η = 0, so ⁶³Cu has C_Q = 0.329 MHz and its NQR line at 0.164 MHz. A coarser mesh of k-points changes it by 56%.", "By Löwdin's projections, Cu1's d orbitals hold 9.73 electrons, and dxy + dx²−y² − (dxz + dyz)/2 − dz² is −0.01, with z along the axis of Vzz; Cu3's d orbitals hold 9.72 electrons, and dxy + dx²−y² − (dxz + dyz)/2 − dz² is 0.00, with z along the axis of Vzz. These counts move charge from anions to cations, so they compare only between sites with like neighbours, and to about 0.03 electron. A positive imbalance makes Vzz more positive, but uneven p orbitals, which aren't counted, often outweigh it.", "Vzz at other sites: Cr1 −0.61, Cr2 +0.20, Cr3 −0.31, Cr4 +0.77, Cr5 −0.84, Se1 +1.99, Se2 +0.92, Se3 +2.23, Se4 +2.93, Se5 +2.22, Se6 +2.08, Se7 +2.74, Se8 +2.02.", "At another element's site that isn't called unsure, a coarser mesh of k-points may change the gradient by up to a quarter, or by 0.04 × 10²¹ V/m² where it is small."]}, "run_times": {"this_property": ["r²SCAN single point with electric field gradients, 2 runs (28 atoms, spin-polarised): 3.4 min (108 k-points) and 7.7 min (196 k-points) on 16 vCPUs (Intel Xeon).", "r²SCAN single point (28 atoms, 196 k-points, spin-polarised): 8.9 min on 16 vCPUs (Intel Xeon).", "Together these used 5.3 vCPU-hours."]}}